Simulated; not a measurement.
{"material": "amorphous Si₂₀Te₈₀", "family": "selector and phase-change alloys", "design": {"base": "Te", "second": "Si", "second_percent": 20, "third": null, "third_percent": 0, "fourth": null, "fourth_percent": 0}, "nominal_atomic_percent": {"Si": 20.0, "Te": 80.0}, "method": "One cell of this glass, which learned potentials quenched from the melt and DFT then relaxed. One cell's values scatter about the glass's. The melts were cooled under a load, which was chosen to bring six trial glasses near their measured densities. So fast a quench leaves more disorder than a real glass has, and the composition may really crystallise or unmix. VASP then calculated the cells in r²SCAN+rVV10 at one k-point, without spin. A cell counts as relaxed if no force is over 0.15 eV/Å. A learned potential proposes how the ions follow a strain or a field, and directions in which it slides are pinned. That can leave one cell's modulus a fifth too high. The moduli are Voigt's averages, an upper bound. Neighbours are counted within 0.4 Å of the sum of their covalent radii but not across four-membered rings, and their means are over the atoms. The mean bond length averages each kind of bond's median. The formation energy is from the elements' crystals and molecules, whose runs had their own cutoff and k-meshes, with no correction. The electrons' responses are plain r²SCAN's. The spectrum is of independent electrons on a finer mesh, with the empty bands raised by HSE06's shift. Tauc's line is fitted where α is 100,000 to 400,000 per cm. The index is at 1550 nm, from that spectrum alone. The index leaves out the defects' absorption, below the Tauc gap or under 0.25 eV in r²SCAN. A nearly gapless cell's index can be a fifth from the others'.", "check_against_measurements": {"summary": "Against measurements on chalcogenide films and glasses, this method's mean error, and its root-mean-square error in a change, were: density 3% low and 4% (32 cases, and 1 with no value); Young's modulus 14% low and 20% (32 cases); index 7% high and 11% (18 cases); dielectric constant κ 4% high and 24% (8 cases, and 2 with no value); Tauc gap 22% low and 29% (27 cases). Over amorphous materials of all sorts, they were 1% high and 2% for 50 bond lengths, and 1% high and 13% for 53 coordination numbers. Between like materials the Tauc gap did no better than predicting no change. There were too few cases to judge dielectric constant κ. No formation energy or thermal conductivity was compared.", "properties": {"density": {"bar": "met", "least_change_taken_as_resolved": "10%"}, "Young's modulus": {"bar": "missed, with an error in a change of 20%, against a bar of 13% and 44% for predicting no change", "least_change_taken_as_resolved": "22%"}, "refractive index": {"bar": "missed, with an error in a change of 11%, against a bar of 3.5% and 22% for predicting no change", "least_change_taken_as_resolved": "13%"}, "mean bond length": {"bar": "missed, with an error in a change of 2.7% among films, against a bar of 2% and 22% for predicting no change", "least_change_taken_as_resolved": "4%"}, "mean coordination number": {"bar": "missed, with an error in a change of 13% (15% among films), against a bar of 10% and 69% for predicting no change", "least_change_taken_as_resolved": "17%"}}, "failed": {"Tauc gap, between like materials": "an error in a change of 29%, against a bar of 9% and 24% for predicting no change"}}, "atoms_in_the_cell": {"Si": 20, "Te": 80}, "density_g_per_cm3": 4.92, "youngs_modulus_gpa": 17.46, "mean_coordination": 2.46, "mean_bond_length_angstrom": 2.631, "formation_energy_ev_per_atom": 0.049, "refractive_index": 3.431, "tauc_gap_ev": 0.942, "bulk_modulus_gpa": 13.433, "shear_modulus_gpa": 6.802, "electronic_dielectric_constant": 10.786, "hse06_gap_between_levels_at_gamma_ev": 1.085, "failures": [], "structure_from_the_learned_potential": {"cubic_cell_side_angstrom": 15.259, "positions_angstrom": {"Si": [[10.236, 8.568, 5.739], [7.302, 9.58, 10.994], [0.082, 5.047, 9.247], [0.125, 2.685, 9.447], [14.158, 10.936, 14.396], [5.581, 14.052, 2.685], [9.144, 1.186, 11.418], [8.25, 14.922, 4.826], [2.482, 10.657, 9.431], [14.431, 2.155, 0.532], [0.767, 10.306, 6.078], [5.102, 5.129, 4.452], [14.489, 13.596, 7.788], [12.29, 5.823, 7.409], [5.148, 3.129, 7.661], [14.912, 4.415, 0.044], [13.035, 7.384, 14.63], [2.222, 4.149, 12.315], [7.97, 3.838, 13.637], [5.113, 7.331, 2.284]], "Te": [[8.042, 4.673, 11.248], [3.215, 10.244, 2.858], [3.106, 6.277, 3.443], [6.962, 11.859, 9.908], [14.423, 14.96, 3.529], [12.619, 11.166, 1.145], [8.463, 1.38, 13.826], [5.945, 1.18, 2.131], [3.15, 9.607, 5.62], [4.254, 11.416, 12.594], [15.222, 8.658, 14.508], [12.394, 1.168, 14.648], [12.417, 12.188, 8.299], [9.936, 5.012, 7.026], [6.319, 6.38, 6.287], [1.633, 6.174, 10.879], [12.391, 8.32, 7.028], [14.506, 14.462, 13.395], [3.773, 1.665, 9.17], [10.384, 10.266, 3.883], [1.898, 0.294, 3.903], [13.644, 2.273, 2.955], [14.775, 5.701, 2.177], [9.693, 5.122, 14.964], [4.617, 3.388, 11.951], [6.072, 9.317, 3.418], [13.391, 5.17, 13.488], [4.538, 2.798, 5.229], [3.753, 14.112, 12.199], [10.673, 14.53, 5.397], [7.072, 0.579, 10.078], [0.715, 5.865, 6.951], [7.945, 13.056, 3.067], [12.905, 9.031, 11.21], [5.612, 4.182, 14.513], [6.676, 5.289, 2.437], [1.262, 0.877, 0.049], [2.075, 4.905, 14.732], [7.813, 9.996, 13.438], [0.558, 12.818, 5.796], [10.669, 2.332, 5.843], [11.024, 3.143, 1.108], [8.131, 13.114, 12.113], [11.182, 8.378, 13.238], [3.009, 13.029, 8.808], [8.393, 1.899, 3.715], [13.799, 4.455, 5.956], [0.605, 13.846, 9.905], [4.561, 9.44, 8.643], [6.326, 14.726, 6.439], [10.38, 12.22, 15.102], [10.377, 3.233, 10.677], [0.725, 12.603, 14.846], [13.25, 11.628, 12.129], [6.729, 7.418, 14.007], [10.61, 14.344, 11.449], [14.503, 9.238, 4.393], [13.747, 0.575, 6.775], [1.482, 1.693, 7.554], [5.214, 8.161, 11.129], [12.283, 7.067, 1.774], [12.95, 5.692, 9.842], [7.551, 2.292, 7.926], [9.613, 6.485, 4.48], [9.419, 8.429, 2.047], [4.315, 12.909, 0.884], [5.202, 14.972, 14.418], [13.162, 1.46, 9.395], [4.86, 12.926, 4.823], [1.848, 10.407, 11.839], [10.48, 14.155, 8.278], [8.619, 9.796, 7.225], [0.299, 9.719, 8.491], [4.683, 5.496, 8.322], [4.344, 8.082, 15.231], [9.871, 14.385, 1.434], [2.186, 2.434, 2.211], [0.334, 11.092, 2.613], [0.7, 2.189, 11.849], [9.112, 8.42, 9.631]]}}, "structure_relaxed_by_dft": {"cubic_cell_side_angstrom": 15.375, "positions_angstrom": {"Si": [[10.428, 8.698, 5.948], [7.385, 9.749, 11.231], [0.234, 4.924, 9.305], [0.186, 2.566, 9.576], [13.819, 10.778, 14.379], [5.802, 14.465, 2.512], [9.258, 1.345, 11.37], [8.314, 15.239, 4.757], [2.509, 10.623, 9.555], [14.566, 2.033, 0.628], [0.833, 10.267, 6.17], [5.187, 5.174, 4.577], [14.393, 13.588, 7.852], [12.544, 5.911, 7.482], [5.085, 3.25, 7.733], [15.09, 4.274, 0.045], [13.081, 7.182, 14.352], [2.336, 4.031, 12.45], [8.134, 3.987, 13.703], [5.264, 7.449, 2.43]], "Te": [[8.162, 4.755, 11.293], [3.329, 10.465, 2.933], [3.252, 6.506, 3.63], [7.125, 11.998, 10.066], [14.337, 15.063, 3.715], [12.021, 10.526, 0.827], [8.711, 1.539, 13.832], [6.214, 1.464, 1.957], [3.321, 9.982, 5.728], [4.255, 11.615, 12.658], [15.128, 8.642, 14.188], [12.519, 1.149, 14.772], [12.223, 12.307, 8.314], [10.107, 5.252, 7.228], [6.419, 6.316, 6.483], [1.754, 6.043, 10.983], [12.688, 8.393, 7.016], [14.393, 14.534, 13.469], [3.855, 1.617, 9.201], [10.366, 10.542, 4.231], [1.816, 15.249, 3.973], [13.791, 2.291, 3.044], [14.847, 5.821, 2.062], [9.714, 5.253, 15.233], [4.739, 3.301, 12.061], [6.423, 9.341, 3.715], [13.607, 4.888, 13.516], [4.463, 2.88, 5.284], [3.719, 14.332, 12.241], [10.716, 14.899, 5.532], [7.267, 0.681, 9.923], [0.885, 5.641, 6.973], [8.188, 13.462, 2.893], [12.77, 9.09, 11.046], [5.771, 4.337, 14.521], [6.763, 5.388, 2.542], [1.199, 0.625, 0.091], [2.162, 4.754, 14.885], [8.046, 10.264, 13.638], [0.208, 12.702, 5.798], [10.715, 2.349, 6.015], [11.167, 3.265, 1.153], [7.986, 13.526, 12.206], [11.149, 7.721, 12.806], [2.826, 13.014, 8.832], [8.541, 2.141, 3.758], [13.94, 4.387, 6.066], [0.41, 13.65, 9.965], [4.622, 9.358, 8.943], [6.397, 14.965, 6.377], [10.552, 12.644, 15.069], [10.534, 3.405, 10.626], [0.026, 12.595, 15.157], [12.823, 11.595, 12.179], [6.961, 7.717, 14.275], [10.617, 14.53, 11.492], [14.873, 8.993, 4.42], [13.812, 0.552, 6.923], [1.47, 1.447, 7.702], [5.298, 8.315, 11.516], [12.515, 7.207, 1.47], [13.261, 5.768, 9.889], [7.553, 2.599, 7.897], [9.758, 6.584, 4.762], [8.895, 9.104, 2.38], [4.452, 13.269, 0.783], [5.427, 15.115, 14.282], [13.284, 1.454, 9.579], [4.921, 13.353, 4.619], [1.848, 10.556, 11.983], [10.409, 14.382, 8.432], [8.865, 9.919, 7.463], [0.448, 9.517, 8.541], [4.543, 5.612, 8.392], [4.576, 8.354, 0.156], [10.351, 14.785, 1.382], [2.283, 1.995, 2.307], [0.564, 10.867, 2.681], [0.835, 2.065, 11.957], [8.725, 8.215, 9.681]]}}, "run_times": ["melt and quench on a learned NEP in LAMMPS, and an anneal on PET-MAD-S 1.6, 6 runs (100 atoms): 786 to 1,283 s each on 4 vCPUs (AMD EPYC).", "r²SCAN+rVV10 relaxation in VASP, 6 runs (100 atoms): 916 to 1,915 s each on 16 vCPUs (AMD EPYC, Intel Xeon).", "r²SCAN response to a field in VASP, 3 runs (100 atoms): 3,107 to 12,221 s each on 16 vCPUs (AMD EPYC, Intel Xeon).", "r²SCAN+rVV10 elastic constants in VASP, 6 runs (100 atoms): 829 to 1,764 s each on 16 vCPUs (AMD EPYC, Intel Xeon).", "HSE06 levels in VASP, 4 runs (100 atoms): 162 to 229 s each on 16 vCPUs (AMD EPYC, Intel Xeon).", "r²SCAN optical spectrum in VASP, 4 runs (100 atoms): 590 to 1,138 s each on 16 vCPUs (AMD EPYC, Intel Xeon).", "r²SCAN response to a field in VASP, with no result: 156 s on 16 vCPUs (AMD EPYC).", "r²SCAN+rVV10 force constants in VASP (100 atoms): 766 s on 16 vCPUs (AMD EPYC)."]}